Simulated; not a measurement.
{"formula": "K4Cu3Br10", "space_group": "I4/mmm", "property": "magnetic ground state among collinear orders", "method": {"name": "r²SCAN+U+rVV10 (U = 3 eV on Cu)", "program": "dft", "known_error": "It can choose the wrong order, or give one to a crystal that really has none, and on three antiferromagnets of divalent Cu in our tests, r²SCAN with a U made the strongest coupling 1.3 to 1.9 times the measured one. Its competing phases and elements may have used any of our builds. Put on one zero, their energies agreed within 0.13 meV per atom in nine of ten, but about one magnetic run in fifty ended in another state."}, "notes": ["The moments are spins alone, and a site's is that within a sphere whose radius is about 0.4 of its atom's shortest bond.", "A label such as Cu1 counts that element's sites, in the structure's order."], "caution": "Some of these results are doubtful; see the notes after them.", "structure": {"cell": {"a": 5.051, "c": 36.461}, "sites": [["K", "4e", 0, 0, 0.3004], ["K", "4e", 0, 0, 0.4315], ["Cu", "2a", 0, 0, 0], ["Cu", "4e", 0, 0, 0.1417], ["Br", "4c", 0, 0.5, 0], ["Br", "4e", 0, 0, 0.0692], ["Br", "4e", 0, 0, 0.2115], ["Br", "8g", 0, 0.5, 0.1374]], "relaxed_in": "r²SCAN+U+rVV10 (U = 3 eV on Cu)", "starting_structure": "a calculated one from the Alexandria database"}, "values": {"magnetic_order": "ferromagnetic", "kind_of_order_is_decided_in_this_method": false, "net_moment_μB_per_formula_unit": 0.41, "magnetisation_T": 0.01, "site_moments_μB": {"Cu1": -0.09, "Cu2": 0.13, "Br3": 0.04, "Br4": 0.03}, "spin_polarisation_at_fermi_level_percent": -13, "list_of_orders": [{"order": "parallel spins", "energy_meV_per_magnetic_atom": 0}, {"order": "no moments", "energy_meV_per_magnetic_atom": 1.1}]}, "ground_state": {"method": "r²SCAN+U+rVV10", "program": "dft", "energy_above_hull_meV_per_atom": 40}, "notes_on_the_results": {"notes": ["By their coarse meshes of k-points, the list's energies can be several meV off.", "The polarisation is averaged over about 0.1 eV, and is negative since it favours the minority spin.", "The magnetic order is undecided, since the lowest states are too close to rank with confidence. One of them has no moments, and the values are for another. The pairs that Br bridges at over 140° are Cu–Br–Cu at 5.05 Å (173 to 180°), all parallel; and Cu–Br–Cu at 5.17 Å (180°), all opposed.", "No state is clearly lower than this one, of those found from seven collinear starts. The list's distances and energies, per Cu, are from rougher runs with fewer k-points, on the structure relaxed from parallel spins. With the full k-points, and relaxed only where that promised a gain, the best other state lies 3.7 meV per Cu higher. One rougher run, whose opposed spins are slight within the atomic spheres, ended 0.1 meV per Cu below parallel spins, and isn't counted among the other states.", "The crystal comes out as a metal with its U, which suits insulators: a U favours moments, and an order of charges or orbitals that would open a gap can be missed."]}}